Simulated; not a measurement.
{"property": "capture of carriers at a defect's level", "host": "orthorhombic Si₂N₂O", "formula": "Si2N2O", "space_group": "Cmc2_1", "defect": "a vacancy of Si", "symbol": "v_Si", "level": "(0/-1)", "method": "Every value is calculated by DFT, and not measured, in our plane-wave PAW DFT code. Each is under its method's name: the screened hybrid HSE06; DD-r²SCAN, which is r²SCAN with a share of 1/ε∞ = 0.311 of unscreened exact exchange; the middle-range hybrid HISS; or plain r²SCAN, whose gap is too narrow. The cell has 160 sites, on r²SCAN's lattice, with one mean-value k-point and smooth cutoffs centred on 510 eV (HSE06 and HISS) and 540 eV (DD-r²SCAN and r²SCAN). Each charge's start came from a search of many sites, shapes and spins in r²SCAN and HSE06, on an earlier build. HSE06 relaxed those starts. To find two states that a downhill path joins, one charge's structure is then given the other charge and relaxed. Each method relaxed both states at those spins, and followed each along the line through the minima, with closed shells kept unpolarised. Lower electronic states were searched for at both minima's structures, and not at the other points. The points take a looser SCF tolerance than the default, which moved a test's energy by under 0.2 meV. Where the carrier leaves its orbital on the defect, the difference of the two curves is extended as a straight line. Levels have Kumagai and Oba's correction (Phys. Rev. B 89, 195205), and count from that method's own band edges. The ions beyond the cell are added, as a second vibration that a point charge displaces, to the relaxation energies, Huang–Rhys factors, light, barriers and cross-sections. Cross-sections follow Alkauskas, Yan and Van de Walle (Phys. Rev. B 90, 075202), on each method's anharmonic curves. All take HSE06's electron–phonon coupling with the bands within 26 meV of the edge, uncorrected for the cell's charge, and a point charge's Sommerfeld factor at HSE06's harmonic mean mass. That analysis is by our own code. There is no spin–orbit coupling, dispersion term, vibrational entropy or narrowing of the gap by vibrations.", "lab_check": {"result": "This kind missed most of the marks that were set before it was compared with measurements. Only its levels passed. The figures are HSE06's, mostly for Si, Ge and GaN, and no gate oxide or silicon nitride was checked.", "levels": "Passed in HSE06 and DD-r²SCAN, and missed in the other two. 55 of 57 were found, and missed by 0.13 eV on average (10% of the gap), and by up to 0.67. DD-r²SCAN's missed by 0.13, HISS's by 0.18 and r²SCAN's by 0.28. Differences within a host missed by 0.14 eV, which is 90% of their mean size, though those over 0.2 eV had the right sign in 93% of pairs. The only three in oxides (Ga₂O₃ and ZnO) were all about 0.4 eV too shallow (34 to 71% of their depth). HSE06's gaps of GaN and AlN are 8% too narrow, and the other hybrids' 5 to 16% too wide. Oxides' gaps may be further off.", "relaxation_energies": "Missed. 20 were too large by 0.17 eV on average (53% of the measured mean), as an offset and not a factor, and the other hybrids' were larger still. In GaN about 0.07 eV of that comes from how the measured ones are defined. Changes within a host were good to 28%, and those over 0.1 eV had the right sign in 96% of pairs. Ten phonon energies were 37% too low, largely as they leave out the ions beyond the cell.", "light": "Missed. All 16 energies were too low, by 0.45 eV on average (17%; DD-r²SCAN's missed by 12% and HISS's by 11%) and by up to 1.3 in ZnO, though changes over 0.2 eV within a host all had the right sign. Ten widths in GaN were within 11% on average, but their order was unreliable.", "cross_sections": "Missed badly. 30 of 44 got a value. The 16 that release under three times their relaxation energy were off by a median factor of 10, and by up to 10⁵. The other 14 were off by a median factor of about 6,000, and by up to 10¹⁰ or more, nearly all too low, as were all 7 at attractive centres.", "barriers": "Missed. The cross-sections' own had a value for only 11, which missed by 0.02 eV on average, or as much as their size. Of the 16 classical barriers on the curves, 8 were under 0.1 eV, and the rest were 0.12 to 2.3 eV. So a high barrier or a small cross-section here doesn't show that the real capture is slow."}, "known_error": "A random sample, of 69 levels of 25 defects, was repeated in HSE06 in a cell about twice as large, at one k-point. In gaps over 2 eV the levels moved by 0.3% of the gap on average, the relaxation energies by 1.5% of their mean and the barriers by 5% of theirs. In narrower gaps those were 1.3%, 7% and 27%, the last mostly in a few cases. Cross-sections typically moved under twofold, but at worst by over 10⁵ (in Ge). By the later, fuller set of those repeats, about one in nine distances between the minima, and one in seven Huang–Rhys factors, moved by 10% or more. Searching 26 crossings in all coordinates changed their barriers by about 20% of their mean, and lowered 5 by over 0.1 eV. In a small cell, VASP's HSE06 repeated 172 sums of the two relaxation energies to 0.3% of their mean in the wider gaps, and to 0.5% in the narrower. In one more it ended in another electronic state, and was 55% higher. A barrier that rests on an extended curve is rough. Searching 61 defects again, with three times the random moves, found a lower state at 7 of their 183 stable charges (4%).", "definitions": "Q is the mass-weighted distance along the straight line from the higher charge's minimum (x = 0) to the lower's (x = 1). A charge's relaxation energy is its energy at the other's structure above its own minimum. Its phonon energy is from the cell's curvature along Q about that minimum, and its Huang–Rhys factor counts the phonons in its relaxation. A barrier on the curves is the least classical energy at which the two states meet, with the carrier at its band's edge. Tunnelling or a crossing off the line can make a real activation energy far lower, and a repulsive centre's field adds to it. Marcus's is (released − λ)²/4λ, for the mean relaxation energy λ, where the two are within twofold. A capture is inverted if it releases more than the final charge's relaxation energy. Light's energies are vertical ones, between the level and that band's edge. They're given where they lie in the gap and both charges keep the carrier on the defect, and don't show that it glows. A width is at half height, for a Gaussian. It takes one vibration along the line for all those in the cell, and so is narrower than they would give wherever soft and stiff ones both take part. A cross-section is for direct capture by many phonons alone, into one final structure, and is the coefficient over √(3kT/m), with the density-of-states mass. It leaves out capture through excited or hydrogen-like states, other vibrations, Auger capture and light, so a real one can be far larger. The carrier is taken to be in its band, though many oxides trap holes by themselves. A host's atom between the sites, with an empty site beside it, has sometimes just swung aside by about 1 Å, with its bonds whole. A small v is a vacancy.", "notes_with_values_in_HSE06_unless_they_name_another_method": ["Some of these results are doubtful; see the notes after them."], "band_gap_eV": {"HSE06": 6.6, "DD-r²SCAN": 8.05, "HISS": 7.43, "r²SCAN": 5.63}, "level_above_valence_band_eV": {"HSE06": 0.98, "DD-r²SCAN": 1.74, "HISS": 1.39, "r²SCAN": 0.51}, "distance_between_the_minima_u½Å": {"HSE06": 3.41, "DD-r²SCAN": 7.74, "HISS": 7.72, "r²SCAN": 1.9}, "longest_move_of_an_atom_Å": {"HSE06": 0.26, "DD-r²SCAN": 0.83, "HISS": 0.81, "r²SCAN": 0.16}, "part_of_each_relaxation_energy_from_ions_beyond_the_cell_eV": 0.24, "states": [{"charge": 0, "net_spin_μB": 0, "structure_in_HSE06": "One Si lies between the sites, with 2 O at 1.66 to 1.74 Å and 3 N at 1.76 to 2.08 Å. A 4-fold site of Si is empty, 1.53 Å from the Si. A 4-fold site of Si is empty, 1.87 Å from the Si. The two empty sites are 2.94 Å apart. Of the host's other atoms, these have drawn together: N–N from 2.79 to 1.25 Å.", "relaxation_energy_eV": {"HSE06": 1.36, "DD-r²SCAN": 2.03, "HISS": 2.07, "r²SCAN": 0.79}, "phonon_energy_meV": {"DD-r²SCAN": 34, "HISS": 34, "r²SCAN": 37}, "Huang_Rhys_factor": {"DD-r²SCAN": 55.0, "HISS": 56.0, "r²SCAN": 17.0}}, {"charge": -1, "net_spin_μB": 1, "structure_in_HSE06": "One Si lies between the sites, with 2 O at 1.66 to 1.81 Å and 3 N at 1.81 to 2.02 Å. A 4-fold site of Si is empty, 1.41 Å from the Si. A 4-fold site of Si is empty, 1.81 Å from the Si. The two empty sites are 2.94 Å apart. Of the host's other atoms, these have drawn together: N–N from 2.79 to 1.54 Å.", "relaxation_energy_eV": {"HSE06": 1.67, "DD-r²SCAN": 2.79, "HISS": 2.85, "r²SCAN": 0.61}, "phonon_energy_meV": {"DD-r²SCAN": 67, "HISS": 68, "r²SCAN": 63}, "Huang_Rhys_factor": {"DD-r²SCAN": 40.0, "HISS": 40.0, "r²SCAN": 7.7}}], "electron_capture": {"reaction": "v_Si(0) + e⁻ → v_Si(-1)", "centre": "neutral", "energy_released_eV": {"HSE06": 5.62, "DD-r²SCAN": 6.31, "HISS": 6.04, "r²SCAN": 5.12}, "barrier_rests_on_an_extended_curve_in": "DD-r²SCAN, HISS and r²SCAN", "barrier_on_the_curves_eV": {"DD-r²SCAN": "0.6 to over 2.5, by where the extension begins", "HISS": "0.3 to over 2.5, by where the extension begins", "r²SCAN": "over 2.5"}, "Marcus's_barrier_eV": {"HSE06": "over 2.5", "DD-r²SCAN": 1.58, "HISS": 1.3, "r²SCAN": "over 2.5"}, "emitted_light_eV": {"HSE06": 3.95, "DD-r²SCAN": 3.52, "HISS": 3.19, "r²SCAN": 4.51}, "its_width_at_0_K_eV": {"r²SCAN": 0.43}}, "hole_capture": {"reaction": "v_Si(-1) + h⁺ → v_Si(0)", "centre": "attractive", "energy_released_eV": {"HSE06": 0.98, "DD-r²SCAN": 1.74, "HISS": 1.39, "r²SCAN": 0.51}, "barrier_rests_on_an_extended_curve_in": "r²SCAN", "barrier_on_the_curves_eV": {"DD-r²SCAN": 0.08, "r²SCAN": 0.05}, "Marcus's_barrier_eV": {"HSE06": 0.05, "DD-r²SCAN": 0.05, "HISS": 0.12, "r²SCAN": 0.01}, "absorbed_light_that_frees_the_carrier_eV": {"HSE06": 2.65, "DD-r²SCAN": 4.53, "HISS": 4.24, "r²SCAN": 1.12}}, "agreement_between_methods": {"the_level_lies": {"in the gap's lower half": "HSE06, DD-r²SCAN, HISS and r²SCAN"}, "the_electron's_capture_is": {"inverted": "HSE06, DD-r²SCAN, HISS and r²SCAN"}, "the_hole's_capture_is": {"not inverted": "HSE06, DD-r²SCAN, HISS and r²SCAN"}, "range_of_λ_among_the_hybrids_as_percent_of_its_mean": 2}, "atoms_in_HSE06": {"orbital_that_takes_the_carrier": "By Löwdin's projections at x = 0 and one k-point, which can make like atoms differ, it has 43% on N1 (mostly p) and 39% on N2 (mostly p), and 1% on the half of the atoms that is furthest from the defect.", "bonds_and_near_distances_that_change_most_Å_from_0_to_-1": ["N2–Si2 2.192 → 1.786", "N2–N1 1.252 → 1.543", "Si1–N1 2.080 → 1.811", "N1–Si4 1.956 → 1.743", "N2–Si5 1.867 → 1.722", "N1–N4 3.407 → 3.273", "O2–N2 2.935 → 3.028", "Si3–N5 1.624 → 1.712", "N5–N4 3.133 → 3.055"], "shortest_distances_between_a_vacancy's_neighbours_Å": ["N–N 1.25 → 1.54 (2.79 in the perfect crystal)", "O–N 2.50 → 2.50 (2.72 in the perfect crystal)", "N–N 2.58 → 2.61 (2.81 in the perfect crystal)", "O–N 2.63 → 2.68 (2.71 in the perfect crystal)", "O–N 2.67 → 2.69 (2.72 in the perfect crystal)", "N–O 2.90 → 2.84 (2.77 in the perfect crystal)"], "columns": "atom | place at x = 0, in Å from the defect's middle | move to x = 1, in Å | moments at x = 0 and 1, in μB | Bader charges likewise", "nearest_atoms": ["Si1 | 0.30 -0.47 0.17 | -0.05 0.16 -0.14 | 0.00 0.00 | 3.21 3.22", "N1 | -0.65 0.48 -1.42 | 0.08 0.06 0.07 | 0.00 0.00 | -0.75 -1.52", "O1 | 1.23 0.88 0.75 | 0.01 0.11 0.05 | 0.00 0.01 | -1.65 -1.66", "N2 | -0.67 -0.01 -2.57 | 0.08 -0.14 -0.15 | 0.00 0.00 | -0.84 -1.61", "O2 | 1.49 -1.01 -0.86 | 0.05 -0.01 0.10 | 0.00 0.00 | -1.67 -1.68", "N3 | -0.94 -1.86 -0.36 | -0.04 0.00 -0.04 | 0.00 0.00 | -2.34 -2.34", "N4 | -0.41 -0.73 1.76 | -0.02 0.08 -0.06 | 0.00 0.00 | -2.35 -2.35", "N5 | -1.23 2.29 1.86 | -0.10 -0.02 0.01 | 0.00 0.74 | -2.31 -1.64", "Si2 | -1.45 -1.76 -3.63 | 0.05 0.21 0.14 | 0.00 0.00 | 3.15 3.20", "Si3 | -1.46 3.74 1.16 | 0.01 0.04 -0.09 | 0.00 0.05 | 3.22 3.22", "Si4 | -1.47 2.26 -1.41 | 0.03 -0.20 -0.02 | 0.00 0.00 | 3.18 3.22", "Si5 | -0.18 1.32 -3.78 | 0.05 -0.14 0.08 | 0.00 0.00 | 3.21 3.23"]}, "host_crystal": {"primitive_cell_Å": ["0.0000 0.0000 4.8559", "4.4423 2.7505 0.0000", "-4.4423 2.7505 0.0000"], "supercell_matrix": [[-2, 2, 1], [-2, -2, -1], [0, -2, 1]], "nearest_image_Å": 13.5, "means_over_directions_in_r²SCAN": {"optical_permittivity": 3.21, "static_permittivity": 5.98, "mean_longitudinal_optical_phonon_meV": 130}, "masses_of_one_band_and_valley_in_HSE06": {"electron": {"density_of_states": 0.46, "harmonic_mean": 0.46}, "hole": {"density_of_states": 2.3, "harmonic_mean": 2.3}}}, "notes_on_the_results": {"notes_with_values_in_HSE06_unless_they_name_another_method": ["This v_Si(0) lies 1.88 eV above the lowest that was found at that charge, and so is metastable. The level between the two charges' lowest states is at 2.86 eV from the valence band's edge.", "At its own structure v_Si(0) has a lower electronic state than the one whose values are given: by 0.57 eV in r²SCAN (net spin 2 μB).", "At the other charge's structure v_Si(0) has a lower electronic state than the one whose values are given: by 1.23 eV in HSE06 (net spin 2 μB), 1.85 eV in DD-r²SCAN (net spin 2 μB), 1.82 eV in HISS (net spin 2 μB) and 0.73 eV in r²SCAN (net spin 2 μB).", "v_Si(-1) is never the lowest charge (a negative U), by at least 0.25 eV: 0 and -2 are equal at 2.61 eV from the valence band's edge.", "In HSE06 the two states didn't keep one localised orbital and their own minima along the line, so there are no curves.", "In DD-r²SCAN and HISS an atom ended over 0.25 Å from its start, so the values are for another structure than HSE06's.", "In DD-r²SCAN and HISS the carrier changes its orbital on the defect between the minima. The curves keep to one orbital, so barriers beyond that change are less sure.", "In DD-r²SCAN and HISS an atom moves by over 0.6 Å, so one straight vibration describes the change only roughly.", "In r²SCAN the curves leave out one or more points at or between the minima, from where the energy or slope breaks from their trend, so barriers beyond that are less sure."]}, "run_times": ["HSE06 relaxation and search for lower electronic states in our DFT code, 4 runs (159 atoms): 17 to 63 s each on one H100.", "HSE06 in our DFT code: both charges' relaxations, the points of both curves, and the searches for lower electronic states (159 atoms): 166 s on one H100.", "HSE06 relaxation of the perfect supercell, and band edges in the primitive cell, in our DFT code (160 atoms): 15 s on one H200.", "HSE06 electron–phonon couplings with the band edges in our DFT code (159 atoms): 53 s on one H100.", "DD-r²SCAN in our DFT code: both charges' relaxations, the points of both curves, and the searches for lower electronic states (159 atoms): 305 s on one H100.", "DD-r²SCAN relaxation of the perfect supercell, and band edges in the primitive cell, in our DFT code (160 atoms): 26 s on one H200.", "HISS in our DFT code: both charges' relaxations, the points of both curves, and the searches for lower electronic states (159 atoms): 333 s on one H100.", "HISS relaxation of the perfect supercell, and band edges in the primitive cell, in our DFT code (160 atoms): 36 s on one H200.", "r²SCAN in our DFT code: both charges' relaxations, the points of both curves, and the searches for lower electronic states (159 atoms): 711 s on 32 vCPUs (AMD EPYC 9755).", "r²SCAN relaxation of the perfect supercell, and band edges in the primitive cell, in our DFT code (160 atoms): 18 s on 32 vCPUs (AMD EPYC)."]}